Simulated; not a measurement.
{"formula": "AuIn2", "space_group": "Fm-3m", "property": "the elastic constants, and the bulk, shear and Young's moduli", "method": {"name": "small strains, starting from the crystal as relaxed in r²SCAN", "program": "our DFT code", "run_in": "r²SCAN", "as_run": ["Our DFT code strained the relaxed crystal, in r²SCAN."], "in_general": "The cell is strained slightly along each independent direction, its atoms are relaxed, and the elastic constants are read from the stresses, in the ground state's own method and magnetic order. The moduli are Hill's means for a dense polycrystal at 0 K. They say how a perfect crystal gives at first, and nothing of when it yields or breaks. Our DFT code, VASP or ABINIT gives the forces and stresses, and our own scripts fit the constants to them. Outside our DFT code they also relax the atoms, and they correct VASP's stress for its cutoff."}, "notes": ["Our DFT code strained the relaxed crystal, in r²SCAN."], "values": {"bulk_modulus_in_GPa": 68, "shear_modulus_in_GPa": 22, "Young's_modulus_in_GPa": 59}, "structure": {"cell": {"a": 6.571}, "sites": [["Au", "4a", 0, 0, 0], ["In", "8c", 0.25, 0.25, 0.25]], "relaxed_in": "r²SCAN", "starting_structure": "a measured one from the Crystallography Open Database"}, "notes_on_the_results": {"notes": ["Elastic constants in GPa (atoms relaxed under strains of about 2%): C₁₁ = 91.8, C₁₂ = 55.6, C₄₄ = 24.8.", "A polycrystal, by Hill's mean: bulk modulus 67.7 GPa, shear modulus 21.9 GPa, Young's modulus 59.2 GPa, Poisson's ratio 0.35."]}, "run_times": {"this_calculation": ["Our DFT code, r²SCAN relaxation in a fixed cell for the elastic constants, 2 runs (3 atoms, 16×16×16 k-mesh, 3 steps): 32 to 41 s each on 16 vCPUs (AMD EPYC)."]}}